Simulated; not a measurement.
{"formula": "NbV3O10", "space_group": "P-4m2", "property": "large polarons", "method": {"name": "r²SCAN+rVV10, by Fröhlich's model and Feynman's solution of it, from the band masses, the Born charges and the vibrations at Γ, with the response to a field in r²SCAN", "program": "dft", "known_error": "In our tests on six simple semiconductors and halides, the electrons' coupling lay within 20% of the value that follows from measurements in five (listed by Devreese, arXiv:cond-mat/0004497) and was half of it in CuCl (whose measured phonon we took from memory), and holes, edges of d or f bands and compounds of Pb, Bi or Po weren't tested."}, "notes": ["Masses are in electron masses, at the polar phonons' energy from each band edge, and α is the Fröhlich coupling. The model leaves out short-range forces, which can trap a carrier whatever its α.", "The remaining notes are on the crystal's structure and ground state.", "The gap in r²SCAN+rVV10 is typically 20 to 30% too narrow, by our tests."], "caution": "Some of these results are doubtful; see the notes after them.", "values": {"electron_frohlich_coupling": null, "electron_polaron_binding_meV": null, "electron_polaron_mass_m_e": null, "hole_frohlich_coupling": null, "hole_polaron_binding_meV": null, "hole_polaron_mass_m_e": null, "mean_longitudinal_polar_phonon_meV": null}, "structure": {"cell": {"a": 6.606, "c": 4.111}, "sites": [["Nb", "1a", 0, 0, 0], ["V", "1b", 0.5, 0.5, 0], ["V", "2g", 0, 0.5, 0.1527], ["O", "2g", 0, 0.5, 0.7663], ["O", "4j", 0.2278, 0, 0.7417], ["O", "4k", 0.2836, 0.5, 0.2299]], "relaxed_in": "r²SCAN+rVV10", "starting_structure": "a calculated one from the Materials Project"}, "ground_state": {"method": "r²SCAN+rVV10", "program": "dft", "energy_above_hull_meV_per_atom": 98, "magnetic_order": "none"}, "notes_on_the_results": {"notes": ["A vibration at Γ is imaginary, at 50i cm⁻¹, so the crystal would distort. That vibration's kinetic energy is 100% O.", "ε∞ is 5.28. What follows is for the undistorted crystal, and leaves out any vibration that stays imaginary with the long wave's own field. By the others, 1/ε∞ − 1/ε₀, as a mean over directions, is 0.213. The longitudinal polar modes that screen most lie between 9 and 124 meV. One mean stands for them only roughly. Of all this, only ε∞ counts as a value.", "Electrons, at Γ: the conductivity mass is 1.7, and α uses ⟨√m⟩² = 2.2. Summed over the polar modes, α is 9.42, and with a mean phonon of 30 meV the length √(ħ/2mω) is 7.5 Å. The polaron is bound by 375 meV, and its mass is 140. By direction and band, the masses run from about 1.1 to 21 or more, so one mass stands for them only roughly. The polaron's binding and mass are unsure, since so strongly coupled a carrier may well trap itself and hop, which a large polaron's model doesn't describe. At 0.76 Å⁻¹ from this edge the band is still within 0.02 eV of it, where even the heaviest fitted mass would put it 0.11 eV away. So the band is flatter along that way than the model takes it to be, or has another valley there, and these carriers' values are rough. None of these numbers for the electrons counts as a value, since the crystal would distort.", "Holes, at Γ: the conductivity mass is 2.3, and α uses ⟨√m⟩² = 2.4. Summed over the polar modes, α is 7.07, and with a mean phonon of 41 meV the length √(ħ/2mω) is 6.3 Å. The polaron is bound by 340 meV, and its mass is 25. The polaron's binding and mass are unsure, since so strongly coupled a carrier may well trap itself and hop, which a large polaron's model doesn't describe. None of these numbers for the holes counts as a value, since the crystal would distort."]}, "run_times": {"this_property": ["r²SCAN+rVV10 finite-difference Γ-point phonons with their ground state (14 atoms, 80 k-points): 55 s on 16 vCPUs (AMD EPYC).", "r²SCAN DFPT permittivity and Born charges with their ground state (14 atoms, 80 k-points, further k-points of its own for the field's response): 22 s on 16 vCPUs (AMD EPYC).", "r²SCAN+rVV10 single point with band energies (14 atoms, 48 k-points, bands at 49 k-points): 17 s on 4 vCPUs (AMD EPYC).", "Together these used 22 vCPU-minutes."]}}